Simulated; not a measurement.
{"formula": "Na2S2O3", "space_group": "P2_1/c", "property": "point defect", "of": {"defect": "interstitial H"}, "method": {"name": "r²SCAN supercell at one k-point, searched from several starting structures in PBEsol, corrected for its size, and set against HSE06's band edges", "program": "VASP 6.6.1, with our DFT code for the band edges and the permittivity, and pydefect 0.10.1 for the correction", "known_error": "Hydrogen's levels were 0.07 eV from measured ones on average in eight semiconductors, though in wide gaps it came out deep where a shallow state is also seen, and localised holes were up to 0.8 eV too deep; formation energies were 0.5 eV off for Schottky and Frenkel pairs, nearly all in halides, and a like calculation of neutral oxygen vacancies was 0.8 eV off."}, "notes": ["Charges from +1 to −1 were calculated, in a supercell of 56 atoms whose images lie 10.0 Å apart. There, at one mean-value k-point, away from Γ, VASP relaxed 13 defect structures with PBEsol, and then, with r²SCAN, the best at each charge that the defect held. A relaxation stops, often at its first step in the second functional, once it is predicted to gain under 4 meV more in the first or 8 meV in the second, and that gain is counted. One that runs out of steps may have up to 50 meV left. The size correction (after Kumagai and Oba) uses a static permittivity of 5.3 to 6.7 by axis.", "Only its likeliest places were calculated, so a lower one may have been missed. Only the nearest neighbours are listed, so longer bonds may be left out. HSE06 often makes so wide a gap too narrow, by a few tenths of an eV or, in the widest, by over 2 eV, so levels may lie further from one edge or both than is given, and one just inside the true gap may be missed. The edges' error also passes into the formation energies of charged states, and of those with a shallow or localised carrier.", "The remaining notes are on the crystal's structure and ground state.", "The gap in r²SCAN is typically 20 to 30% too narrow, by our tests."], "caution": "Some of these results are doubtful; see the notes after them.", "structure": {"cell": {"a": 8.48, "b": 8.077, "c": 6.4, "beta": 96.81}, "sites": [["Na", "4e", 0.0464, 0.1967, 0.1236], ["Na", "4e", 0.4177, 0.6261, 0.7046], ["S", "4e", 0.2331, 0.5479, 0.2044], ["S", "4e", 0.2883, 0.1047, 0.4753], ["O", "4e", 0.1182, 0.0372, 0.824], ["O", "4e", 0.1634, 0.7041, 0.1163], ["O", "4e", 0.3834, 0.5857, 0.3394]], "relaxed_in": "r²SCAN", "starting_structure": "a measured one from the Crystallography Open Database"}, "values": {"host_band_gap_eV": 5.68, "stable_charges": [1, 0, -1], "transition_levels": [{"charges": "+1/0", "above_valence_band_eV": null, "below_conduction_band_eV": null}, {"charges": "0/-1", "above_valence_band_eV": 3.29, "below_conduction_band_eV": 2.4, "kind": "hole localised at the defect"}], "formation_energy_with_fermi_level_at_valence_band_top_eV": {"+1": -0.56, "0": 1.25, "-1": 4.54}, "formation_energy_with_fermi_level_in_mid_gap_eV": 1.25, "growth_for_these_energies": {"favours_the_defect": "most", "chemical_potentials_from_elements_at_0_K_eV": {"H": -0.71}, "in_equilibrium_with": ["H₂ gas at 1000 K and 1 bar"]}, "unpaired_electrons": {"+1": 0, "0": 1, "-1": 0}}, "ground_state": {"method": "r²SCAN", "program": "our DFT code", "energy_above_hull_meV_per_atom": 44, "magnetic_order": "none"}, "notes_on_the_results": {"notes": ["Aligned by the mean electrostatic potential, HSE06's valence-band top lies 0.55 eV below r²SCAN's, and its conduction-band bottom 0.29 eV above r²SCAN's, whose gap is 4.84 eV with the supercell's settings. Unless it is said below, a deep level stays put while those edges move, so its depth changes by that edge's shift.", "The level (+1/0) isn't settled, since if the localised hole comes out too deep, it comes out too near the valence band. The crossing (+1/−1) doesn't depend on that, and lies 2.55 eV above the valence-band top. At the level (0/−1) the hole is localised on and around one S (one with 3 O neighbours). Its energy is taken from the orbital that it empties, in the distorted cell with that orbital filled, since r²SCAN would spread it out, and moves with the valence-band top from r²SCAN to HSE06. In our tests holes that spread this far over their neighbours came out 0.2 to 0.3 eV too deep in a cell of the usual size.", "At a charge of +1, it has 1 O at 1.05 Å. At a charge of −1, it has 1 S at 1.36 Å, and one S atom has moved 0.8 Å towards it. At a charge of 0 the defect has the localised hole. 35% of its orbital is on one S, with 47% in all on three O and 10% on another S nearby. The first S's 3 bonds to O, of 1.53 Å, shorten by 0.05 Å. Farther out, one H at 4.26 Å moves most, by 0.49 Å.", "The following capture's numbers are only for information, and aren't settled, since the carrier is loosely trapped, and in GaN such a one's emission came out 0.8 eV too low. At a charge of 0 the defect can capture an electron from the conduction-band bottom, which frees 2.40 eV. The atoms then move, by 3.4 amu^½ Å in mass-weighted distance, and give 1.57 eV to phonons, so the emission peaks at 0.83 eV. Of that relaxation, 0.57 eV is the correction for the cell's size, mostly for the ions' polarisation beyond it. The motion and its forces are only those within the cell. By the forces that set off that motion, the phonons' mean energy is 87 meV, and so the Huang–Rhys factor is 18. That makes the band 0.87 eV wide at half its height in the cold, and 0.90 eV at 300 K. The two states' parabolas cross 0.11 eV up, which is the classical barrier to capture without light. Any error in HSE06's gap passes into these energies.", "By this method a hole also traps itself in the perfect crystal, by 1.03 eV, so no more than the rest of its depth binds it to the defect.", "These numbers aren't settled, and are only for information. Counted from the valence-band top, the runs put the level (+1/0) at 1.81 eV.", "H₂ is taken as no richer than at 1000 K and 1 bar, and all else is at 0 K. Steam and hydrogen's other gaseous compounds are counted only as solids at 0 K, so in a crystal that hydrogen reduces easily the true formation energy is higher. With the Fermi level less than 0.56 eV above the valence-band top, or less than 1.14 eV below the conduction-band bottom, its energy is below zero, so it would form until it had pushed the Fermi level back."]}, "run_times": {"this_property": ["Our DFT code, r²SCAN single point (28 atoms, 24 k-points): 21 s on 4 vCPUs (Intel Xeon).", "Our DFT code, HSE06 single point with band energies (28 atoms, 12 k-points, bands at 2 k-points): 82 s on 16 vCPUs (Intel Xeon).", "Our DFT code, r²SCAN single point with band energies (28 atoms, 54 k-points, bands at 4 k-points): 9 s on 16 vCPUs (Intel Xeon).", "Our DFT code, r²SCAN DFPT Γ-point phonons, permittivity and Born charges with their ground state (28 atoms, 24 k-points, further k-points of its own for the field's response): 1.9 min on 16 vCPUs (Intel Xeon).", "pydefect, finite-size charge corrections, 24 runs: 2 to 3 s each on 4 vCPUs, summing to 51 s.", "Its runs, timed or not, include those on the perfect crystal, and any on an element, but not those behind its hull of competing phases."]}}